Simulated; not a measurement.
{"series": "Ions by the loss of NH2 from MO(NH2), in the gas", "what_changes": "the central atom, M", "about": "These values are gathered from the members' own records, and the series may have further members that aren't given here. A pair of members is compared in the methods that have both. The methods disagree on it if two put it in opposite orders, each by more than any stated margin, and it's otherwise too close to tell if one is within that margin. Signs are counted likewise. A percentage is null where the mean size is within the margin. Agreement between methods doesn't show that they're right.", "quantities": [{"quantity": "the threshold at 0 K of dissociative attachment, with the electron on what is lost, in eV", "methods_and_checks": ["A threshold is the least energy that an electron has to bring for the parts at rest, with no barrier or resonance calculated, and a negative one means that the step gives out energy. Single points in PySCF, in a triple-zeta basis with diffuse functions (quadruple zeta for CCSD(T)), on ωB97X-D3(BJ) structures, with a shared spin–orbit shift and, unless the value is vertical, zero-point energy. A member may never have been made. Each ion has the lowest form that any start reached. Other isomers weren't searched for, and may lie lower. Thresholds of attachment aren't checked against measurements."], "members": [{"member": "e⁻ + VO(NH2) → VO + NH2⁻", "ωB97M-V": 2.76, "PBE0-D3(BJ)": 2.62, "r²SCAN-D4": 2.64, "B2GP-PLYP-D3(BJ)": 2.65, "CCSD(T)": 2.68}, {"member": "e⁻ + NbO(NH2) → NbO + NH2⁻", "ωB97M-V": 3.0, "PBE0-D3(BJ)": 2.97, "r²SCAN-D4": 3.02, "B2GP-PLYP-D3(BJ)": 3.0, "CCSD(T)": 2.91}, {"member": "e⁻ + TaO(NH2) → TaO + NH2⁻", "note": "In ωB97M-V, TaO(NH2) is a mixture of spins (⟨S²⟩ is 0.21, against 0.00 for a pure singlet), and no energy is corrected for that.", "ωB97M-V": 3.37, "PBE0-D3(BJ)": 3.59, "r²SCAN-D4": 3.58, "B2GP-PLYP-D3(BJ)": 3.35, "CCSD(T)": 3.32}, {"member": "e⁻ + MoO(NH2) → MoO + NH2⁻", "ωB97M-V": 3.34, "PBE0-D3(BJ)": 3.37, "r²SCAN-D4": 3.36, "B2GP-PLYP-D3(BJ)": 3.43, "CCSD(T)": 3.33}, {"member": "e⁻ + WO(NH2) → WO + NH2⁻", "note": "The methods disagree on the spin of WO: the singlet is lower in r²SCAN-D4, by up to 0.03 eV. The relaxed WO is taken as the triplet in every method.", "ωB97M-V": 3.17, "PBE0-D3(BJ)": 3.55, "r²SCAN-D4": 3.72, "B2GP-PLYP-D3(BJ)": 3.23, "CCSD(T)": 3.04}, {"member": "e⁻ + ReO(NH2) → ReO + NH2⁻", "note": "The methods disagree on the spin of ReO: the doublet is lower in r²SCAN-D4, by up to 0.04 eV. The relaxed ReO is taken as the quartet in every method. The methods disagree on the spin of ReO: the sextet is lower in PBE0-D3(BJ) and r²SCAN-D4, by up to 0.15 eV. The relaxed ReO is taken as the quartet in every method. Its own record has more doubts.", "ωB97M-V": 3.54, "PBE0-D3(BJ)": 3.71, "r²SCAN-D4": 3.78, "B2GP-PLYP-D3(BJ)": 3.63, "CCSD(T)": 3.39}], "agreement": {"margin": 0.05, "all methods": {"on_each_member's_sign": {"agree": 6, "disagree": 0}, "on_each_pair's_order": {"agree": 12, "disagree": 3}}, "PBE0-D3(BJ) against ωB97M-V": {"on_each_member's_sign": {"agree": 6, "disagree": 0}, "on_each_pair's_order": {"agree": 12, "disagree": 1, "too_close_to_tell": 2}, "mean_difference": 0.105, "mean_absolute_difference_as_percent_of_the_mean_size": 5.1, "mean_absolute_difference_in_changes_between_members_as_percent_of_their_mean_size": 67.4}, "r²SCAN-D4 against ωB97M-V": {"on_each_member's_sign": {"agree": 6, "disagree": 0}, "on_each_pair's_order": {"agree": 12, "disagree": 2, "too_close_to_tell": 1}, "mean_difference": 0.153, "mean_absolute_difference_as_percent_of_the_mean_size": 6.0, "mean_absolute_difference_in_changes_between_members_as_percent_of_their_mean_size": 81.1}, "B2GP-PLYP-D3(BJ) against ωB97M-V": {"on_each_member's_sign": {"agree": 6, "disagree": 0}, "on_each_pair's_order": {"agree": 14, "disagree": 0, "too_close_to_tell": 1}, "mean_difference": 0.0183, "mean_absolute_difference_as_percent_of_the_mean_size": 1.9, "mean_absolute_difference_in_changes_between_members_as_percent_of_their_mean_size": 26.8}, "CCSD(T) against ωB97M-V": {"on_each_member's_sign": {"agree": 6, "disagree": 0}, "on_each_pair's_order": {"agree": 14, "disagree": 0, "too_close_to_tell": 1}, "mean_difference": -0.085, "mean_absolute_difference_as_percent_of_the_mean_size": 2.7, "mean_absolute_difference_in_changes_between_members_as_percent_of_their_mean_size": 18.3}}}, {"quantity": "the threshold at 0 K of dissociative ionisation, in eV", "methods_and_checks": ["A threshold is the least energy that an electron has to bring for the parts at rest, with no barrier or resonance calculated, and a negative one means that the step gives out energy. Single points in PySCF, in a triple-zeta basis with diffuse functions (quadruple zeta for CCSD(T)), on ωB97X-D3(BJ) structures, with a shared spin–orbit shift and, unless the value is vertical, zero-point energy. A member may never have been made. Each ion has the lowest form that any start reached. Other isomers weren't searched for, and may lie lower. The check that follows covers only the members that are marked as within it. On 16 measured thresholds of dissociative ionisation (of halomethanes, three hydrides and three carbonyls), ωB97M-V is off by a mean of 0.25 eV (2.1%), which passes the limit of 3% that was set beforehand, as do its trends."], "members": [{"member": "e⁻ + VO(NH2) → VO⁺ + NH2 + 2 e⁻", "ωB97M-V": 10.63, "PBE0-D3(BJ)": 10.62, "r²SCAN-D4": 10.77, "B2GP-PLYP-D3(BJ)": 10.51, "CCSD(T)": 10.68}, {"member": "e⁻ + NbO(NH2) → NbO⁺ + NH2 + 2 e⁻", "ωB97M-V": 10.64, "PBE0-D3(BJ)": 10.77, "r²SCAN-D4": 11.02, "B2GP-PLYP-D3(BJ)": 10.75, "CCSD(T)": 10.81}, {"member": "e⁻ + TaO(NH2) → TaO⁺ + NH2 + 2 e⁻", "note": "In ωB97M-V, TaO(NH2) is a mixture of spins (⟨S²⟩ is 0.21, against 0.00 for a pure singlet), and no energy is corrected for that.", "ωB97M-V": 12.11, "PBE0-D3(BJ)": 11.92, "r²SCAN-D4": 11.89, "B2GP-PLYP-D3(BJ)": 11.88, "CCSD(T)": 12.04}, {"member": "e⁻ + MoO(NH2) → MoO⁺ + NH2 + 2 e⁻", "note": "The methods disagree on the spin of MoO⁺: the doublet is lower in ωB97M-V, by up to 0.10 eV. The relaxed MoO⁺ is taken as the quartet in every method.", "ωB97M-V": 11.55, "PBE0-D3(BJ)": 11.54, "r²SCAN-D4": 11.56, "B2GP-PLYP-D3(BJ)": 11.46, "CCSD(T)": 11.46}, {"member": "e⁻ + WO(NH2) → WO⁺ + NH2 + 2 e⁻", "ωB97M-V": 11.91, "PBE0-D3(BJ)": 11.83, "r²SCAN-D4": 11.84, "B2GP-PLYP-D3(BJ)": 11.75, "CCSD(T)": 11.73}, {"member": "e⁻ + ReO(NH2) → ReO⁺ + NH2 + 2 e⁻", "note": "The methods disagree on the spin of ReO⁺: the triplet is lower in B2GP-PLYP-D3(BJ), by up to 0.37 eV. The relaxed ReO⁺ is taken as the quintet in every method. The methods disagree on the spin of ReO⁺: the singlet is lower in B2GP-PLYP-D3(BJ), by up to 0.14 eV. The relaxed ReO⁺ is taken as the quintet in every method.", "ωB97M-V": 12.83, "PBE0-D3(BJ)": 12.57, "r²SCAN-D4": 12.62, "B2GP-PLYP-D3(BJ)": 13.03, "CCSD(T)": 12.58}], "agreement": {"margin": 0.05, "all methods": {"on_each_member's_sign": {"agree": 6, "disagree": 0}, "on_each_pair's_order": {"agree": 13, "disagree": 0, "too_close_to_tell": 2}}, "PBE0-D3(BJ) against ωB97M-V": {"on_each_member's_sign": {"agree": 6, "disagree": 0}, "on_each_pair's_order": {"agree": 14, "disagree": 0, "too_close_to_tell": 1}, "mean_difference": -0.07, "mean_absolute_difference_as_percent_of_the_mean_size": 1.0, "mean_absolute_difference_in_changes_between_members_as_percent_of_their_mean_size": 16.2}, "r²SCAN-D4 against ωB97M-V": {"on_each_member's_sign": {"agree": 6, "disagree": 0}, "on_each_pair's_order": {"agree": 13, "disagree": 0, "too_close_to_tell": 2}, "mean_difference": 0.005, "mean_absolute_difference_as_percent_of_the_mean_size": 1.5, "mean_absolute_difference_in_changes_between_members_as_percent_of_their_mean_size": 26.2}, "B2GP-PLYP-D3(BJ) against ωB97M-V": {"on_each_member's_sign": {"agree": 6, "disagree": 0}, "on_each_pair's_order": {"agree": 14, "disagree": 0, "too_close_to_tell": 1}, "mean_difference": -0.0483, "mean_absolute_difference_as_percent_of_the_mean_size": 1.3, "mean_absolute_difference_in_changes_between_members_as_percent_of_their_mean_size": 19.0}, "CCSD(T) against ωB97M-V": {"on_each_member's_sign": {"agree": 6, "disagree": 0}, "on_each_pair's_order": {"agree": 14, "disagree": 0, "too_close_to_tell": 1}, "mean_difference": -0.0617, "mean_absolute_difference_as_percent_of_the_mean_size": 1.2, "mean_absolute_difference_in_changes_between_members_as_percent_of_their_mean_size": 17.8}}}, {"quantity": "the threshold at 0 K of dissociative attachment, with the electron on what remains, in eV", "methods_and_checks": ["A threshold is the least energy that an electron has to bring for the parts at rest, with no barrier or resonance calculated, and a negative one means that the step gives out energy. Single points in PySCF, in a triple-zeta basis with diffuse functions (quadruple zeta for CCSD(T)), on ωB97X-D3(BJ) structures, with a shared spin–orbit shift and, unless the value is vertical, zero-point energy. A member may never have been made. Each ion has the lowest form that any start reached. Other isomers weren't searched for, and may lie lower. Thresholds of attachment aren't checked against measurements."], "members": [{"member": "e⁻ + VO(NH2) → VO⁻ + NH2", "note": "In the reference determinant of CCSD(T), VO⁻ is a mixture of spins (⟨S²⟩ is 2.18, against 2.00 for a pure triplet), which makes CCSD(T) and B2GP-PLYP-D3(BJ) less sure.", "ωB97M-V": 2.29, "PBE0-D3(BJ)": 2.23, "r²SCAN-D4": 2.32, "B2GP-PLYP-D3(BJ)": 2.33, "CCSD(T)": 2.2}, {"member": "e⁻ + NbO(NH2) → NbO⁻ + NH2", "note": "In the reference determinant of B2GP-PLYP-D3(BJ), NbO⁻ is a mixture of spins (⟨S²⟩ is 2.24, against 2.00 for a pure triplet), which makes B2GP-PLYP-D3(BJ) less sure.", "ωB97M-V": 2.51, "PBE0-D3(BJ)": 2.58, "r²SCAN-D4": 2.68, "B2GP-PLYP-D3(BJ)": 2.62, "CCSD(T)": 2.37}, {"member": "e⁻ + TaO(NH2) → TaO⁻ + NH2", "note": "In ωB97M-V, TaO(NH2) is a mixture of spins (⟨S²⟩ is 0.21, against 0.00 for a pure singlet), and no energy is corrected for that. Its own record has more doubts.", "ωB97M-V": 3.25, "PBE0-D3(BJ)": 3.17, "r²SCAN-D4": 3.24, "B2GP-PLYP-D3(BJ)": 3.33, "CCSD(T)": 3.18}, {"member": "e⁻ + MoO(NH2) → MoO⁻ + NH2", "note": "The methods disagree on the spin of MoO⁻: the sextet is lower in PBE0-D3(BJ) and r²SCAN-D4, by up to 0.23 eV. The relaxed MoO⁻ is taken as the quartet in every method.", "ωB97M-V": 2.83, "PBE0-D3(BJ)": 2.99, "r²SCAN-D4": 3.01, "B2GP-PLYP-D3(BJ)": 3.02, "CCSD(T)": 2.81}, {"member": "e⁻ + WO(NH2) → WO⁻ + NH2", "ωB97M-V": 2.86, "PBE0-D3(BJ)": 3.03, "r²SCAN-D4": 3.09, "B2GP-PLYP-D3(BJ)": 3.03, "CCSD(T)": 2.83}, {"member": "e⁻ + ReO(NH2) → ReO⁻ + NH2", "ωB97M-V": 2.6, "PBE0-D3(BJ)": 2.67, "r²SCAN-D4": 2.78, "B2GP-PLYP-D3(BJ)": 2.79, "CCSD(T)": 2.56}], "agreement": {"margin": 0.05, "all methods": {"on_each_member's_sign": {"agree": 6, "disagree": 0}, "on_each_pair's_order": {"agree": 14, "disagree": 0, "too_close_to_tell": 1}}, "PBE0-D3(BJ) against ωB97M-V": {"on_each_member's_sign": {"agree": 6, "disagree": 0}, "on_each_pair's_order": {"agree": 14, "disagree": 0, "too_close_to_tell": 1}, "mean_difference": 0.055, "mean_absolute_difference_as_percent_of_the_mean_size": 3.7, "mean_absolute_difference_in_changes_between_members_as_percent_of_their_mean_size": 31.4}, "r²SCAN-D4 against ωB97M-V": {"on_each_member's_sign": {"agree": 6, "disagree": 0}, "on_each_pair's_order": {"agree": 14, "disagree": 0, "too_close_to_tell": 1}, "mean_difference": 0.13, "mean_absolute_difference_as_percent_of_the_mean_size": 4.9, "mean_absolute_difference_in_changes_between_members_as_percent_of_their_mean_size": 27.3}, "B2GP-PLYP-D3(BJ) against ωB97M-V": {"on_each_member's_sign": {"agree": 6, "disagree": 0}, "on_each_pair's_order": {"agree": 14, "disagree": 0, "too_close_to_tell": 1}, "mean_difference": 0.13, "mean_absolute_difference_as_percent_of_the_mean_size": 4.8, "mean_absolute_difference_in_changes_between_members_as_percent_of_their_mean_size": 18.7}, "CCSD(T) against ωB97M-V": {"on_each_member's_sign": {"agree": 6, "disagree": 0}, "on_each_pair's_order": {"agree": 14, "disagree": 0, "too_close_to_tell": 1}, "mean_difference": -0.065, "mean_absolute_difference_as_percent_of_the_mean_size": 2.4, "mean_absolute_difference_in_changes_between_members_as_percent_of_their_mean_size": 13.3}}}]}